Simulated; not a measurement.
{"formula": "Ag2PdCl5", "space_group": "Cmcm", "property": "electric field gradients and quadrupole couplings", "method": {"name": "r²SCAN+rVV10", "program": "dft", "known_error": "In our tests on 74 crystals, 83 quadrupole couplings of various elements lay typically 10% from the measured ones, and within 25% four times in five, though small ones can be far off."}, "notes": ["The gradients are for atoms at rest. Vzz is the tensor's principal value of largest size. A coupling is the size of eQVzz/h, for the isotope's tabulated quadrupole moment Q (Stone, IAEA, INDC(NDS)-0833, 2021). A site's number counts its element's sites in the structure's order."], "caution": "Some of these results are doubtful; see the notes after them.", "structure": {"cell": {"a": 5.115, "b": 12.36, "c": 12.213}, "sites": [["Ag", "8f", 0, 0.1521, 0.0743], ["Pd", "4c", 0, 0.8051, 0.25], ["Cl", "4c", 0, 0.2978, 0.25], ["Cl", "8f", 0, 0.0602, 0.6185], ["Cl", "8f", 0, 0.3266, 0.6105]], "relaxed_in": "r²SCAN+rVV10", "starting_structure": "a calculated one from the Alexandria database"}, "values": {"sites": {"Ag": {"Vzz_1e21_V_per_m2": 6.73, "asymmetry": 0.17}, "Pd": {"Vzz_1e21_V_per_m2": null}, "Cl1": {"Vzz_1e21_V_per_m2": 22.1, "asymmetry": 0.12, "Vzz_axis": "along a (towards a neighbouring Pd)", "isotope": "35Cl", "quadrupole_coupling_size_MHz": 43.6, "highest_NQR_line_MHz": 21.8}, "Cl2": {"Vzz_1e21_V_per_m2": 23.4, "asymmetry": 0.48, "Vzz_axis": "towards a neighbouring Pd", "isotope": "35Cl", "quadrupole_coupling_size_MHz": 46.2, "highest_NQR_line_MHz": 24.0}, "Cl3": {"Vzz_1e21_V_per_m2": 15.0, "asymmetry": 0.95, "Vzz_axis": "towards a neighbouring Pd", "isotope": "35Cl", "quadrupole_coupling_size_MHz": 29.6, "highest_NQR_line_MHz": 16.9}}}, "ground_state": {"method": "r²SCAN+rVV10", "program": "dft", "energy_above_hull_meV_per_atom": 23, "magnetic_order": "none"}, "notes_on_the_results": {"notes": ["In 10²¹ V/m², Vzz comes out as −6.67 (asymmetry 0.07) at Pd. That isn't given as a value, since it's what is left of large parts that cancel, on which our codes have disagreed.", "By Löwdin's projections, Cl1's p orbital along the axis of Vzz holds 1.58 electrons, and the two across it 1.92 each on average; Cl2's p orbital along the axis of Vzz holds 1.56 electrons, and the two across it 1.94 each on average; Cl3's p orbital along the axis of Vzz holds 1.64 electrons, and the two across it 1.90 each on average. These counts move charge from anions to cations, so they compare only between sites with like neighbours, and to about 0.03 electron. In our tests such counts followed large changes of a gradient, but not always those of about 10%.", "At Ag, a coarser mesh of k-points may change the gradient by up to a quarter, or by 0.04 × 10²¹ V/m² where it is small.", "Where the asymmetry is near 1, Vzz's sign and axis say little.", "The remaining notes are on the crystal's structure and ground state.", "In our runs, under 1% of the halogen-rich crystals that began from a measured structure were metals without moments. So the real crystal may distort, split its valences or take moments, and have a gap, though HSE06 seldom opened one in such a metal's own structure."]}, "run_times": {"this_property": ["r²SCAN+rVV10 single point with electric field gradients, 2 runs (16 atoms): 16 s (240 k-points) and 32 s (640 k-points) on 16 vCPUs (Intel Xeon).", "r²SCAN+rVV10 single point (16 atoms, 240 k-points): 29 s on 16 vCPUs (Intel Xeon).", "Together these used 21 vCPU-minutes."]}}